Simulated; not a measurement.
{"formula": "SrAs", "space_group": "P-62m", "property": "Seebeck coefficient against doping and temperature", "of": {"carriers": "electrons"}, "method": {"name": "Boltzmann equation at a constant relaxation time, on HSE06's bands with spin–orbit coupling, as our own script fitted them to its levels and r²SCAN's", "program": "The DFT code and BoltzTraP2 26.3.1", "known_error": "In our tests on 16 doped crystals with gaps under 1 eV in r²SCAN, it missed 66 measured coefficients by 20 μV/K in the median, and nine in ten by under 70."}, "notes": ["BoltzTraP2 interpolated the bands from 209 k-points that symmetry leaves distinct, and misses further points near the edges by about 1 meV.", "The undoped values hang on the gap, and the coefficient above all on the assumption that electrons and holes have the same relaxation time. At 300 K they hold only for a perfect crystal, since a real one's defects can outnumber so few carriers. At 300 K the coefficient can be tens of μV/K off, since the sums count no state over 18 kT from the Fermi level.", "Each mass is that of one parabolic band with as many electrons and the same conductivity or Seebeck coefficient. Those are of the electrons alone, and count the undoped crystal's own among them.", "While one sign of carrier conducts, the coefficient depends on how the relaxation time changes with energy, and not on its length. The second set of values has scattering in proportion to the density of states, which in doped crystals missed measurements by more, nearly always falling short, and sometimes had the wrong sign.", "Doping only moves the Fermi level in the static crystal's bands, which is crude at 10²¹ per cm³. Phonon drag and polarons are left out, and whether the crystal can be so doped or so heated isn't calculated."], "caution": "Some of these results are doubtful; see the notes after them.", "structure": {"cell": {"a": 8.268, "c": 6.188}, "sites": [["Sr", "3f", 0.3116, 0, 0], ["Sr", "3g", 0.646, 0, 0.5], ["As", "2e", 0, 0, 0.298], ["As", "4h", "1/3", "2/3", 0.2076]], "relaxed_in": "r²SCAN+rVV10", "starting_structure": "a calculated one from the Materials Project"}, "values": {"net_doping_per_cm3": [1e+18, 1e+19, 1e+20, 1e+21], "seebeck_coefficient_microvolt_per_K": {"300 K": [-384, -198, -73, -34], "600 K": [-483, -300, -140, -63], "900 K": [-323, -360, -197, -88]}, "seebeck_coefficient_with_scattering_by_density_of_states_microvolt_per_K": {"300 K": [-324, -143, -29, 31], "600 K": [-411, -226, -70, 2], "900 K": [-302, -275, -111, -20]}, "seebeck_coefficient_by_axis_microvolt_per_K": {"a": {"300 K": [-372, -185, -54, -24], "600 K": [-424, -267, -98, -16], "900 K": [85, -266, -132, -30]}, "c": {"300 K": [-386, -200, -75, -34], "600 K": [-491, -304, -145, -64], "900 K": [-405, -370, -202, -90]}}, "conductivity_over_relaxation_time_1e18_per_ohm_m_s": {"300 K": [0.13, 1.3, 12, 88], "600 K": [0.13, 1.2, 11, 87], "900 K": [0.3, 1.2, 11, 85]}, "conductivity_over_relaxation_time_by_axis_1e18_per_ohm_m_s": {"a": {"300 K": [0.027, 0.26, 1.9, 3.3], "600 K": [0.023, 0.21, 1.6, 3.2], "900 K": [0.076, 0.17, 1.3, 3.3]}, "c": {"300 K": [0.34, 3.4, 32, 260], "600 K": [0.33, 3.2, 31, 250], "900 K": [0.75, 3.2, 30, 250]}}, "undoped_seebeck_coefficient_microvolt_per_K": {"300 K": -495, "600 K": -300, "900 K": -242}, "undoped_seebeck_coefficient_with_scattering_by_density_of_states_microvolt_per_K": {"300 K": -638, "600 K": -349, "900 K": -257}, "undoped_seebeck_coefficient_by_axis_microvolt_per_K": {"a": {"300 K": 231, "600 K": 198, "900 K": 205}, "c": {"300 K": -735, "600 K": -449, "900 K": -362}}, "undoped_conductivity_over_relaxation_time_1e18_per_ohm_m_s": {"300 K": 3.7e-05, "600 K": 0.022, "900 K": 0.25}, "undoped_conductivity_over_relaxation_time_by_axis_1e18_per_ohm_m_s": {"a": {"300 K": 1.4e-05, "600 K": 0.0077, "900 K": 0.08}, "c": {"300 K": 8.4e-05, "600 K": 0.051, "900 K": 0.6}}, "undoped_carriers_of_each_sign_per_cm3": {"300 K": 200000000000000.0, "600 K": 1.3e+17, "900 K": 1.6e+18}, "fermi_level_above_the_conduction_band_bottom_eV": {"300 K": [-0.05, 0.02, 0.16, 0.5], "600 K": [-0.16, -0.03, 0.14, 0.48], "900 K": [-0.24, -0.11, 0.1, 0.45]}, "conductivity_mass_in_electron_masses": {"300 K": [0.21, 0.22, 0.24, 0.32], "600 K": [0.23, 0.23, 0.25, 0.32], "900 K": [0.25, 0.25, 0.26, 0.33]}, "seebeck_mass_in_electron_masses": {"300 K": [0.43, 0.44, 0.54, 1.1], "600 K": [0.5, 0.51, 0.6, 1.1], "900 K": [0.59, 0.6, 0.67, 1.0]}, "highest_power_factor_over_relaxation_time_1e10_W_per_m_K2_s": {"300 K": 10, "600 K": 35, "900 K": 66}, "doping_at_that_power_factor_per_cm3": {"300 K": 1e+21, "600 K": 1e+21, "900 K": 1e+21}, "seebeck_coefficient_at_that_power_factor_microvolt_per_K": {"300 K": -34, "600 K": -63, "900 K": -88}, "with_a_coefficient_of_at_least_100_microvolt_per_K": {"highest_power_factor_over_relaxation_time_1e10_W_per_m_K2_s": {"300 K": 6.1, "600 K": 26, "900 K": 62}, "doping_at_that_power_factor_per_cm3": {"300 K": 5e+19, "600 K": 2e+20, "900 K": 7e+20}, "seebeck_coefficient_at_that_power_factor_microvolt_per_K": {"300 K": -101, "600 K": -101, "900 K": -101}}, "gap_of_these_bands_eV": 0.55}, "ground_state": {"method": "r²SCAN+rVV10", "program": "dft", "energy_above_hull_meV_per_atom": 0, "magnetic_order": "none"}, "notes_on_the_results": {"notes": ["The bands are r²SCAN's, corrected by a fit to HSE06's own levels at 34 k-points. Near the edges the fit misses a point that is left out of it by about 2 meV, on average.", "The bands have a gap of 0.55 eV, against a gap of 0.26 eV in r²SCAN with spin–orbit coupling. HSE06 was made self-consistent on a thin k-mesh, which can widen a narrow gap by about 0.05 eV.", "Within 0.3 eV of their bottom, the conduction bands have minima at A (one valley). Valleys with a barrier of under 15 meV between them count as one.", "The undoped crystal's own electrons and holes change the coefficient by 10 μV/K or more up to 10¹⁹ per cm³ at 900 K, and the second set's often at heavier doping and lower temperature too. Those values hang on the gap, and on giving electrons and holes the same relaxation time.", "The values without an axis are for grains of all orientations side by side. It can conduct under 5% as well in the plane of a and b as it does at best, so the coefficient there is of little use, and a few carriers of the other sign can set it.", "The highest power factor is sought among the dopings of 10¹⁷ to 10²¹ per cm³ that give the coefficient the carriers' own sign, and leave the Fermi level within 0.5 eV of the gap. At 300, 600 and 900 K it is still rising at one of those limits. At 300, 600 and 900 K its coefficient is under 100 μV/K in size, so the carriers' own conduction of heat would leave a poor thermoelectric.", "The remaining notes are on the crystal's structure and ground state.", "In r²SCAN+rVV10, a gap as narrow as this crystal's is often half the real one, or less."]}, "run_times": {"this_property": ["r²SCAN single point, 2 runs (12 atoms): 14 s (36 k-points) and 22 s (150 k-points) on 4 vCPUs (AMD EPYC).", "r²SCAN single point with band energies (12 atoms, 80 k-points, bands at 64 k-points): 15 s on 16 vCPUs (AMD EPYC).", "r²SCAN single point with band energies, 2 runs (12 atoms, 80 k-points): 16 s (bands at 6 k-points) and 21 s (bands at 12 k-points) on 4 vCPUs (AMD EPYC).", "r²SCAN+SOC single point with band energies, 6 runs (12 atoms, 80 k-points): from 20 s (bands at 4 k-points) to 77 s (bands at 87 k-points) on 16 vCPUs (AMD EPYC), summing to 4.9 min.", "Gaussian-process model of a hybrid's correction to the bands, 3 runs: 1 to 2 s each on 4 vCPUs (AMD EPYC), summing to 5 s.", "HSE06+SOC single point with band energies, 2 runs (12 atoms, 12 k-points, light settings): 3.6 min (bands at 12 k-points) and 8.5 min (bands at 18 k-points) on 32 vCPUs.", "BoltzTraP2, band interpolation and Boltzmann transport (12 atoms, 18 bands, 209 irreducible k-points): 11 s on 4 vCPUs (AMD EPYC).", "BoltzTraP2, band interpolation and search for valleys (12 atoms, 18 bands, 209 irreducible k-points): 6 s on 4 vCPUs (AMD EPYC).", "Together these used 7.9 vCPU-hours."]}}